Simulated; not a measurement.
{"formula": "SiO2", "space_group": "Pnnm", "property": "electric field gradients and quadrupole couplings", "method": {"name": "r²SCAN", "program": "dft", "known_error": "In our tests on 74 crystals, 83 quadrupole couplings of various elements lay typically 10% from the measured ones, and within 25% four times in five, though small ones can be far off."}, "notes": ["The gradients are for atoms at rest. Vzz is the tensor's principal value of largest size. A coupling is the size of eQVzz/h, for the isotope's tabulated quadrupole moment Q (Stone, IAEA, INDC(NDS)-0833, 2021). A site's number counts its element's sites in the structure's order.", "The remaining notes are on the crystal's structure and ground state.", "The gap in r²SCAN is typically 20 to 30% too narrow, by our tests."], "caution": "Some of these results are doubtful; see the notes after them.", "structure": {"cell": {"a": 4.968, "b": 8.809, "c": 8.595}, "sites": [["Si", "8h", 0.0595, 0.1722, 0.1833], ["O", "4e", 0, 0, 0.2363], ["O", "4g", 0.0016, 0.1908, 0], ["O", "8h", 0.1307, 0.713, 0.2796]], "relaxed_in": "r²SCAN", "starting_structure": "a calculated one from the Alexandria database"}, "values": {"sites": {"Si": {"Vzz_1e21_V_per_m2": -0.49, "asymmetry": 0.95}, "O1": {"Vzz_1e21_V_per_m2": 9.25, "asymmetry": 0.12, "Vzz_axis": "at 16° to its shortest bond (to Si)", "isotope": "17O", "quadrupole_coupling_size_MHz": 5.73, "highest_NQR_line_MHz": 1.71}, "O2": {"Vzz_1e21_V_per_m2": 9.55, "asymmetry": 0.12, "Vzz_axis": "along c (towards a neighbouring Si)", "isotope": "17O", "quadrupole_coupling_size_MHz": 5.91, "highest_NQR_line_MHz": 1.77}, "O3": {"Vzz_1e21_V_per_m2": 9.11, "asymmetry": 0.22, "Vzz_axis": "at 18° to its shortest bond (to Si)", "isotope": "17O", "quadrupole_coupling_size_MHz": 5.64, "highest_NQR_line_MHz": 1.68}}}, "ground_state": {"method": "r²SCAN", "program": "dft", "energy_above_hull_meV_per_atom": 10, "magnetic_order": "none"}, "notes_on_the_results": {"notes": ["By Löwdin's projections, O1's p orbital along the axis of Vzz holds 1.59 electrons, and the two across it 1.82 each on average; O2's p orbital along the axis of Vzz holds 1.60 electrons, and the two across it 1.82 each on average; O3's p orbital along the axis of Vzz holds 1.59 electrons, and the two across it 1.82 each on average. These counts move charge from anions to cations, so they compare only between sites with like neighbours, and to about 0.03 electron. In our tests such counts followed large changes of a gradient, but not always those of about 10%.", "Where the asymmetry is near 1, Vzz's sign and axis say little.", "The remaining notes are on the crystal's structure and ground state.", "The crystal lies 10 meV per atom above another structure of this formula, a measured one (COD 9005017) in space group P3_221."]}, "run_times": {"this_property": ["r²SCAN single point with electric field gradients (24 atoms, 108 k-points): 7 s on 16 vCPUs (Intel Xeon).", "r²SCAN single point (24 atoms, 108 k-points): 10 s on 16 vCPUs (Intel Xeon).", "Together these used 4.5 vCPU-minutes."]}}